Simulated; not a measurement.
{"formula": "LiBa3Ru2O9", "space_group": "Cmcm", "property": "band gap and magnetic moments under pressure", "method": {"name": "r²SCAN, from cells of slightly less and more volume with the shape and atoms relaxed, at 0 K", "program": "dft", "known_error": "In our tests of r²SCAN on nine mostly stiff crystals without moments, the gap's dE/d ln V was on average 1.0 eV from the measured one and its dE/dP 7 meV per GPa, though a soft crystal's error per GPa can be many times that, and those tests say nothing of a magnet's slopes."}, "notes": ["The remaining notes are on the crystal's structure and ground state.", "r²SCAN can choose the wrong magnetic order, or give one to a crystal that really has none."], "caution": "Some of these results are doubtful; see the notes after them.", "structure": {"cell": {"a": 5.774, "b": 10.067, "c": 14.117}, "sites": [["Li", "4a", 0, 0, 0], ["Ba", "4c", 0, 0.0129, 0.25], ["Ba", "8f", 0, 0.325, 0.5905], ["Ru", "8f", 0, 0.3452, 0.1514], ["O", "4c", 0, 0.4952, 0.25], ["O", "8f", 0, 0.1854, 0.083], ["O", "8g", 0.2212, 0.2692, 0.25], ["O", "16h", 0.2418, 0.4207, 0.0856]], "relaxed_in": "r²SCAN", "starting_structure": "a measured one from the Crystallography Open Database"}, "values": {"gap_slope_with_pressure_meV_per_GPa": -3.8, "gap_slope_with_log_volume_eV": 0.35, "least_direct_gap_slope_with_log_volume_eV": 0.35, "log_moment_slope_with_log_volume": 0.23, "hydrostatic_bulk_modulus_GPa": 91.8}, "ground_state": {"method": "r²SCAN", "program": "dft", "energy_above_hull_meV_per_atom": 0, "band_gap_eV": 0.17, "magnetic_order": "antiferromagnetic", "kind_of_order_is_decided_in_this_method": false}, "notes_on_the_results": {"notes": ["With 1% less and more volume (steps of 0.01 in ln V), and the shape and atoms relaxed, in the same magnetic order, the pressure changes by +0.95 and −0.89 GPa, which is a bulk modulus of 91.8 GPa. Each 1% of volume changes a by 0.31%, b by 0.36% and c by 0.33%.", "The r²SCAN gap changes by −4 meV when squeezed and by +3 meV when stretched, so dE/d ln V is 0.35 eV and dE/dP is −3.8 meV per GPa.", "The gap stays direct, so the least direct gap has nearly the same slope.", "The integral of the spin density's size, which is 0.31 μB per atom, changes by −0.24% when squeezed and by +0.22% when stretched, so d ln m/d ln V is 0.23.", "A slope of under 1 eV in the volume is within the method's error, so even its sign is unsure.", "The remaining notes are on the crystal's structure and ground state.", "The crystal's relaxation began in space group P6_3/mmc with 30 atoms in the primitive cell, and didn't keep that symmetry.", "The magnetic order is undecided, since the states that were compared may fill their orbitals differently.", "Against the structure on which the magnetic orders were first compared, the lowest one's relaxation shifts atoms by up to 0.13 Å.", "Without a U, the gap in r²SCAN of a compound with moments on an open d shell can be several times too narrow.", "The ground state leaves out spin–orbit coupling, which is strong on Ru, and can change or remove the moments, and with them the order and any gap."]}, "run_times": {"this_property": ["r²SCAN relaxation in a fixed cell, 6 runs (60 atoms, 48 k-points, spin-polarised): from 42 s (1 step) to 2.1 min (7 steps) on 16 vCPUs (AMD EPYC), summing to 7.5 min.", "r²SCAN single point with band energies, 2 runs (60 atoms, 48 k-points, spin-polarised): 89 s (bands at 54 k-points) and 1.8 min (bands at 66 k-points) on 16 vCPUs (AMD EPYC).", "Together these used 2.9 vCPU-hours."]}}